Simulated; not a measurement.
{"material": "amorphous Si₅₅B₄₅ oxynitride with 50% N", "nominal_atomic_percent": {"B": 18.6, "N": 29.34, "O": 29.34, "Si": 22.73}, "how_its_cells_were_made": "The learned potential PET-MAD-S 1.6 cooled 6 melts of about 100 atoms (starting temperature 3900 to 4300 K) at 110 to 120 K/ps, with its pressure corrected to DFT's, to 45% of their starting temperature, and then to 300 K in a few ps. VASP, in r²SCAN+rVV10 without spin, then relaxed each glass's atoms and volume at 0 K. Springs kept the hot anions from pairing. So fast a quench leaves more disorder than a real glass has, and the composition may really crystallise or unmix.", "caution": "Some of these results are doubtful; see the notes after them.", "cell": "Number 5 of 6. One cell's values scatter about the glass's.", "atoms_in_the_cell": {"B": 19, "N": 31, "O": 30, "Si": 24}, "structure": {"method": "A learned potential's quench, last relaxed in r²SCAN+rVV10 by our DFT code.", "cubic_cell_side_angstrom": 10.737, "positions_angstrom": {"B": [[5.14, 6.25, 2.28], [3.4, 3.16, 4.33], [3.26, 8.48, 9.7], [3.72, 4.48, 3.08], [2.93, 2.04, 6.65], [0.97, 1.68, 2.02], [0.02, 0.51, 4.24], [6.55, 8.86, 4.12], [1.41, 9.33, 0.16], [8.21, 3.9, 5.5], [10.26, 3.5, 1.37], [2.4, 5.95, 1.96], [0.32, 5.45, 8.31], [6.8, 5.88, 9.6], [7.1, 7.59, 8.71], [8.24, 0.66, 3.68], [9.98, 5.47, 5.85], [4.25, 9.72, 4.22], [9.75, 3.57, 7.37]], "N": [[7.7, 8.6, 4.6], [5.39, 9.21, 3.45], [8.51, 0.24, 7.51], [3.87, 9.64, 1.13], [0.88, 0.13, 5.37], [10.4, 5.86, 9.54], [1.08, 9.46, 1.47], [0.88, 1.3, 3.4], [7.41, 8.89, 8.17], [1.78, 5.63, 0.68], [9.48, 10.68, 3.99], [6.24, 9.89, 0.68], [3.67, 0.73, 9.89], [1.78, 5.54, 8.34], [2.08, 9.33, 9.77], [2.23, 9.51, 7.29], [9.99, 8.89, 6.17], [4.53, 4.06, 4.18], [2.24, 1.26, 1.4], [3.82, 7.08, 6.96], [3.64, 1.08, 7.44], [6.24, 6.44, 8.35], [10.19, 7.41, 0.69], [10.63, 2.28, 1.34], [7.8, 6.97, 9.83], [10.25, 4.93, 7.16], [3.82, 5.64, 2.26], [8.71, 2.98, 6.5], [3.05, 2.11, 5.19], [3.13, 10.42, 3.62], [1.89, 8.13, 5.26]], "O": [[10.19, 8.28, 3.4], [1.15, 0.79, 8.65], [7.69, 0.75, 2.4], [10.35, 2.9, 8.43], [9.96, 4.77, 1.34], [1.94, 2.83, 7.21], [3.27, 7.19, 10.0], [3.92, 4.86, 9.74], [10.67, 6.37, 5.12], [6.3, 1.62, 6.87], [4.34, 9.41, 5.55], [8.17, 0.33, 10.24], [6.13, 5.74, 3.07], [4.25, 4.72, 7.13], [2.66, 3.57, 3.17], [6.41, 4.8, 10.35], [4.45, 9.07, 9.32], [8.87, 5.03, 5.19], [4.37, 2.92, 0.53], [5.93, 0.31, 9.01], [7.06, 3.7, 4.79], [1.62, 6.39, 3.02], [8.96, 9.51, 1.39], [9.85, 8.54, 8.81], [6.04, 5.95, 5.66], [1.98, 2.88, 9.92], [2.23, 5.43, 5.49], [5.44, 2.87, 8.87], [7.61, 1.14, 4.79], [5.43, 7.35, 1.51]], "Si": [[7.79, 10.55, 1.02], [5.98, 4.86, 4.45], [5.22, 6.08, 7.05], [1.44, 6.62, 4.65], [0.95, 9.35, 6.13], [0.11, 5.86, 0.46], [2.86, 5.6, 6.97], [7.48, 10.52, 8.83], [2.62, 5.74, 9.88], [5.18, 1.5, 8.04], [2.16, 0.84, 4.46], [2.63, 10.41, 1.97], [10.27, 8.68, 1.82], [9.03, 9.26, 7.53], [5.08, 3.84, 10.1], [3.22, 8.5, 6.33], [3.04, 1.98, 0.09], [2.59, 10.73, 8.54], [5.27, 8.95, 1.75], [1.14, 2.39, 8.59], [9.46, 7.31, 9.84], [9.3, 9.05, 4.56], [7.85, 1.44, 6.41], [4.81, 10.29, 10.42]]}}, "density": {"method": "The volume that VASP's r²SCAN+rVV10 gave after the learned potential's quench.", "known_error": "It was 4% from the measured density (root mean square) in 45 oxide glasses and dense films.", "g_per_cm3": 2.41}, "thermal_conductivity": {"method": "Calculated by the harmonic theory of Allen and Feldman, in r²SCAN+rVV10 without spin, by our plane-wave PAW DFT code. That relaxed the cell's atoms again at its volume, to 0.003 eV/Å, and found its force constants by perturbation theory, at 500 eV and Γ. They were interpolated to 4×4×4 wavevectors, with the long-ranged forces of the Born charges. A mode's diffusivity sums its couplings to the others by the heat flux, and we gave that sum's delta function a Gaussian's standard deviation of 1.9 meV, which is four spacings of the lower half of the modes. The modes have Bose–Einstein statistics, and the structure is frozen at every temperature. Anharmonicity, the long free paths of sound waves, any electrons' heat and a film's interfaces are left out.", "known_error": "It usually reads low, and it failed its check on films. For about 55 bulk oxide glasses at room temperature, it gave a median 0.8 of the measured value, and 0.65 to 1.1 for eight in ten. About a quarter of those were measured as diffusivities, which we multiplied by our own heat capacities. For 19 oxide and nitride films the median was 0.8 too, but that range was 0.5 to 1.6, and it predicted the changes between one laboratory's films no better than assuming none. In–Zn and In–Ga–Zn oxides read 0.45 to 0.75, and no oxide of Hf or Zr could be checked. Other temperatures are nearly unchecked, and the cold values can be much lower still, as Si₃N₄'s was at 100 K.", "at_300_k_w_per_m_k": 0.948, "along_x_y_and_z_at_300_k_w_per_m_k": [1.01, 0.838, 0.998], "by_temperature_w_per_m_k": {"100 K": 0.384, "150 K": 0.58, "200 K": 0.734, "250 K": 0.854, "300 K": 0.948, "400 K": 1.08, "500 K": 1.17, "600 K": 1.22}}, "dielectric_response": {"method": "Perturbation theory in r²SCAN+rVV10 by our DFT code, on a shifted 2×2×2 mesh, with the ions' part from the harmonic modes at Γ. One soft mode can dominate that part in a cell.", "known_error": "These weren't themselves checked against measurements. In 356 oxide cells both constants were a median 2% above those of a method in VASP, whose static constant erred by about 25% against measured oxides. That one was 1.6 to 1.8 times too high for five of nine films with much La or Zr, and only 0.4 to 0.6 of the four highest measured constants, those of Nb₂O₅, SrTa₂O₆, LaLuO₃ and a bismuth borate.", "electronic_dielectric_constant": 2.93, "static_dielectric_constant": 5.26, "mean_born_charges_e": {"B": 2.03, "N": -2.07, "O": -1.75, "Si": 3.27}}, "notes_on_the_results": {"caution": ["In this cell, as last relaxed in r²SCAN+rVV10 by our DFT code, boron has only two neighbours within 2 Å at 3 of 19 sites. The learned potential's fast quench often leaves such atoms, which a real glass needn't have. In r²SCAN+rVV10, cells with them typically have a harmonic mode at 1,800 to 2,100 cm⁻¹, which cells without them lack."]}, "run_times": ["r²SCAN+rVV10 relaxation, perturbation theory with a field and Allen–Feldman sums in our DFT code (104 atoms): 319 s on 16 vCPUs (AMD EPYC)."]}